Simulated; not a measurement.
{"step": "RuCp2* → Ru(Cp)* + (Cp)*", "abbreviations": {"Cp": "cyclopentadienyl, C5H5"}, "face": "RuAl(100)", "about": "Part of a network of reactions for the thermal atomic layer deposition of RuAl on itself. The slab was cut from the crystal at rev-vdW-DF2's lattice (a = 2.993 Å), and is 8.8 Å thick, with its lowest 57% of atoms held and Al outermost. In rev-vdW-DF2 it had the lowest surface energy of 8 endings of 5 low-index faces that aren't polar, each in its smallest cell, at chemical potentials midway between those of the film's equilibria with its two neighbouring solids. In rev-vdW-DF2's tests of this slab with Cl, CO and an adatom, a finer k-mesh than the energies' moved an energy of adsorption by up to 0.02 eV (0.9%), a wider cell (where the site was the same) by 0.02 eV (0.9%), and more held layers by 0.02 eV (1.2%), where the percentages are of those energies' mean size.", "method": "Plane-wave PAW DFT in our DFT code. rev-vdW-DF2 made the structures and vibrations, from starts that learned potentials proposed, and r²SCAN+rVV10, optB88-vdW and RPBE are single points on those structures. optB88-vdW is close kin to rev-vdW-DF2, so their agreement shows little, and RPBE has no dispersion, so it binds large fragments too weakly. A star marks what is adsorbed. Each fragment is alone in its cell on a clean face, where a film that grows is crowded and rough. Energies are electronic, with no zero-point energy unless they say so. The slab is Al72Ru54, with its lowest 72 atoms held, in a cell of 1.61 nm² by 30 Å, with a dipole correction. Its k-mesh is 2×2 shifted for structures and 3×3 for energies, which are extrapolated from a Gaussian smearing of 0.2 eV. Each energy had a search for lower electronic states. rev-vdW-DF2's also tested for a magnet, and the other methods have spin only where it found one. Wavenumbers are with the slab held still, so by the reduced mass the stretch of a bond to one of its atoms is too low, by up to about half where that atom is much the lighter. Reactants and products are each at their lowest found, and apart, from runs that aren't among those timed here. For a metal complex that any cycle doses, a whole silane, H2, O2, O3 and N2O, that is only among the forms in which it lands from the gas. Free molecules and solids were relaxed in rev-vdW-DF2 too, in cells and meshes of their own, and each method has one cutoff for them and the slab. Atoms count as bonded within 1.22 times the sum of their covalent radii plus 0.1 Å, and hollows of different stacking aren't told apart.", "search": "The learned potential PET-MAD began 32 scans, and refined the lowest. Another learned potential climbed from 32 copies of the lowest tops. DFT tried 1 of the lowest paths, and a lower one may exist. Moves between sites and conformers are taken to be faster than the step. One calculator jumped between all these structures, which is the likely cause of any warning on its trajectory's energy.", "known_errors": ["Against 15 barriers of small molecules on Ru, Rh, Ir and NiAl, derived from measurements (three are those of functionals that match molecular beams, one of them RPBE), the mean absolute error was 0.41 eV (46% of the mean size) in rev-vdW-DF2, 0.50 (55%) in r²SCAN+rVV10, 0.35 (39%) in optB88-vdW and 0.16 (18%) in RPBE. On average rev-vdW-DF2 put the 7 from the gas 0.56 eV (77%) too low, the 5 splittings on the surface 0.29 eV (31%) too low and the 3 recombinations 0.28 eV (22%) too high. In rev-vdW-DF2, 29 differences between them of over 0.2 eV (0.87 on average) were 58% off, and 86% had the right sign. So rev-vdW-DF2 missed our pass mark (0.2 eV and 25%, with differences under 50% off and 85% right in sign). RPBE met it. Trends between faces are barely tested. No measured case had a halogen, a precursor or a large ligand, or was on Mo or a silicide.", "In all 26 whole reactions that were checked against tabulated enthalpies (of metal halides, carbonyls and RuO₄), all four methods put the way from the gaseous precursor to the film too far uphill, by a mean 1.6 to 1.9 eV a molecule (47% to 57% of the mean size). Their spread doesn't show this error, and how it's shared among the steps is unknown.", "A random 162 steps were searched again on PET-MAD alone, about three times as hard and from another seed. In rev-vdW-DF2 its top was over 0.1 eV lower (about 14% of a typical barrier) in 24, and that much higher in 11. Only 10 of the lower ones were converged saddles that lead to the products, and those were at most 0.5 eV lower.", "As a test of the program alone, VASP made r²SCAN+rVV10 single points on the same structures for 1099 steps of smaller fragments without spin. Its barriers differed from our DFT code's by a mean 0.004 eV (0.6% of their mean size), and by at most 0.03."], "outcome": "The top is a saddle that was converged on DFT's forces, with a negative curvature along its mode. DFT relaxations from its two sides gave the structures before and after it. Those could stop at 0.05 eV/Å, so either may be a shelf and no true minimum. The saddle's mode hardly changes the reacting Ru–C distance, so it's mainly another motion, such as a turn, a slide or an approach to the slab.", "top_above_the_reactants_eV": {"rev-vdW-DF2": 1.72, "r²SCAN+rVV10": 1.97, "optB88-vdW": 1.66, "RPBE": 2.08, "range": "0.42 eV, 23% of their mean size (0.31 eV without RPBE)"}, "top_above_the_free_molecule_eV": {"rev-vdW-DF2": 1.18, "r²SCAN+rVV10": 1.38, "optB88-vdW": 1.03, "RPBE": 2.25, "range": "1.22 eV, 84% of their mean size (0.35 eV without RPBE)", "signs": "agree"}, "reaction_energy_eV": {"rev-vdW-DF2": -1.9, "r²SCAN+rVV10": -1.6, "optB88-vdW": -1.99, "RPBE": -1.48, "range": "0.51 eV, 29% of their mean size (0.39 eV without RPBE)", "signs": "agree"}, "rates": {"about": "By transition-state theory, at kT/h over the highest in free energy of the top and the two sides, with no tunnelling, diffusion or count of equivalent paths. Where two fragments meet, a constant is per site, and is to be multiplied by both coverages. The adsorbate's atoms vibrate harmonically on a rigid slab, with imaginary modes and those under 50 cm⁻¹ raised to that, which understates the entropy of what is loosely bound.", "°C": [200, 300, 400], "forward": {"rev-vdW-DF2_zero_point_change_to_the_top_eV": -0.18, "rev-vdW-DF2_prefactor_over_the_top_at_300_°C_per_s": "4.1e+11", "log10_rate_constant_per_s": {"rev-vdW-DF2": [-4.8, -1.9, 0.1], "r²SCAN+rVV10": [-7.5, -4.1, -1.8], "optB88-vdW": [-4.1, -1.4, 0.6], "RPBE": [-8.6, -5.1, -2.5], "range": [4.5, 3.7, 3.1], "range_without_RPBE": [3.4, 2.7, 2.4]}}, "backward": {"rev-vdW-DF2_zero_point_change_to_the_top_eV": -0.11, "rev-vdW-DF2_prefactor_over_the_top_at_300_°C_per_s": "1.6e+11", "log10_rate_constant_per_s": {"rev-vdW-DF2": [-26.2, -19.7, -15.1], "r²SCAN+rVV10": [-25.6, -19.2, -14.7], "optB88-vdW": [-26.5, -19.9, -15.3], "RPBE": [-25.6, -19.2, -14.7], "range": [0.9, 0.7, 0.6], "range_without_RPBE": [0.9, 0.7, 0.6]}}, "from_the_gas": {"about": "Of an ideal gas that is trapped at every collision, and then either leaves or takes this step, on 15 sites a nm².", "collisions_per_site_and_s_at_10_Pa": [5300.0, 4800.0, 4500.0], "log10_chance_per_collision": {"rev-vdW-DF2": [-15.6, -13.5, -12.0], "r²SCAN+rVV10": [-17.7, -15.3, -13.5], "optB88-vdW": [-14.0, -12.2, -10.9], "RPBE": [-26.9, -22.9, -20.0], "range": [12.9, 10.7, 9.1], "range_without_RPBE": [3.7, 3.1, 2.6]}}}, "in_rev-vdW-DF2": {"apart": {"RuCp2*": "no bond to the slab", "Ru(Cp)*": "Ru to 4 Al and 1 Ru", "(Cp)*": "C to 1 Al"}, "along_the_path": {"before": {"eV_against_the_top_on_the_structures_mesh": -1.57, "parting_Ru1–C10_Å": 2.19, "bonded": "no bond to the slab"}, "top": {"eV_against_the_top_on_the_structures_mesh": 0.0, "parting_Ru1–C10_Å": 2.24, "bonded": "C to 1 Al (×3)"}, "after": {"eV_against_the_top_on_the_structures_mesh": -3.76, "parting_Ru1–C10_Å": 4.68, "bonded": "Ru to 4 Al and 1 Ru; C to 1 Al (×2)"}}, "at_the_top": {"bonds_to_the_slab_Å": {"C6–Al(s)": [2.12], "C8–Al(s)": [2.06], "C10–Al(s)": [2.14]}, "own_bonds_Å": {"C2–C4": 1.38, "C4–C6": 1.47, "Ru1–C8": 2.34, "C6–C8": 1.55, "Ru1–H9": 1.81, "C8–H9": 1.21, "Ru1–C10": 2.24, "C2–C10": 1.48, "C8–C10": 1.53, "Ru1–H11": 1.9, "C10–H11": 1.16, "Ru1–C12": 2.18, "Ru1–C14": 2.15, "C12–C14": 1.43, "Ru1–C16": 2.17, "C14–C16": 1.44, "Ru1–C18": 2.14, "C16–C18": 1.43, "Ru1–C20": 2.14, "C12–C20": 1.44, "C18–C20": 1.45}, "bader_charge_e": -1.64, "bader_charges_e": {"Ru1": 0.51, "C2": -0.15, "C4": -0.11, "C6": -0.5, "C8": -0.61, "C10": -0.59, "C12": -0.1, "C14": -0.09, "C16": -0.1, "C18": -0.09, "C20": -0.09}, "work_function_eV": {"clean": 3.39, "with_it": 3.27}, "largest_move_of_a_slab_atom_Å": 0.22, "wavenumbers_cm-1": "53i 34 40 45 76 95 123 139 215 243 307 375 394 409 435 536 540 546 606 666 702 720 767 785 789 791 795 798 812 820 857 859 863 894 934 972 986 994 1032 1034 1036 1073 1093 1173 1235 1238 1305 1332 1335 1381 1396 1460 1472 1999 2408 2960 3069 3096 3113 3126 3131 3146 3153", "structure_Å": "Ru1 0.00 0.00 3.81; C2 0.71 2.68 2.59; H3 0.08 3.53 2.86; C4 2.09 2.67 2.60; H5 2.71 3.52 2.91; C6 2.63 1.38 2.15; H7 3.44 0.97 2.77; C8 1.40 0.46 1.98; H9 1.45 -0.42 2.81; C10 0.19 1.40 2.07; H11 -0.84 1.01 2.44; C12 -1.78 -0.19 5.04; H13 -2.63 0.50 5.02; C14 -0.62 -0.06 5.86; H15 -0.43 0.74 6.57; C16 0.25 -1.18 5.61; H17 1.20 -1.38 6.10; C18 -0.35 -1.97 4.58; H19 0.06 -2.88 4.14; C20 -1.61 -1.35 4.22; H21 -2.31 -1.72 3.47; Al(s) 3.43 1.60 0.20; Al(s) 1.40 -0.45 0.14; Al(s) -0.64 1.61 0.11"}}, "notes": ["RuCp2* is taken as it lands from the gas, with no full bond from its Ru to the slab. A form with one may be much lower, and may be the one in which it lands on another face.", "Whatever has over nine atoms other than H is in a wider cell than the rest. Each energy is taken against its own cell's clean slab.", "In RPBE the reactant lies above the free molecule at this structure, so that method's rates here mean little."], "run_times": ["a search for a fragment's poses with the learned potential PET-MAD (147 atoms): 1,067 s on 16 vCPUs (AMD EPYC).", "a search for a step's saddles with the learned potential PET-MAD (147 atoms): 3,409 s on 16 vCPUs (AMD EPYC).", "rev-vdW-DF2 search for a saddle and its ends in our DFT code, with the learned potential PET-MAD choosing the steps, 2 runs (147 atoms): 824 to 3,922 s each on 16 vCPUs (AMD EPYC).", "rev-vdW-DF2 relaxation of a slab in our DFT code (126 atoms): 84 s on 16 vCPUs (AMD EPYC).", "rev-vdW-DF2 single point on a slab in our DFT code, with a search for lower electronic states, 3 runs (126 to 147 atoms): 59 to 867 s each on 16 vCPUs (AMD EPYC, Intel Xeon).", "r²SCAN+rVV10 single point on a slab in our DFT code, with a search for lower electronic states, 2 runs (126 to 147 atoms): 273 to 382 s each on 16 vCPUs (AMD EPYC).", "optB88-vdW single point on a slab in our DFT code, with a search for lower electronic states, 2 runs (126 to 147 atoms): 100 to 178 s each on 16 vCPUs (AMD EPYC).", "RPBE single point on a slab in our DFT code, with a search for lower electronic states, 2 runs (126 to 147 atoms): 68 to 130 s each on 16 vCPUs (AMD EPYC).", "searches for saddles and their ends with a learned potential, and not DFT (147 atoms): 38 s on one shared H100.", "rev-vdW-DF2 force constants of an adsorbate by finite differences in our DFT code, 4 runs (147 atoms): 1,199 to 1,733 s each on 16 vCPUs (AMD EPYC)."]}